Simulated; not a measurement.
{"formula": "TiRh5Zn4", "space_group": "P4/mmm", "property": "plasma frequency and Fermi velocity", "method": {"name": "r²SCAN", "program": "The DFT code and BoltzTraP2 26.3.1", "known_error": "In our tests on 28 metals, its plasma frequencies missed the measured ones by 13% in the median and were mostly too high, most of all in the magnets Fe and FeSn, at 1.7 and 2.6 times the measured."}, "notes": ["BoltzTraP2 interpolated the bands from 387 irreducible k-points. The sums over the Fermi surface are at 300 K, without spin–orbit coupling. The plasma frequency is Drude's, unscreened. All electrons are taken to have one mean free path λ, which isn't calculated. Correlations that make electrons heavier are left out."], "values": {"plasma_frequency_eV": 4.98, "rms_fermi_velocity_1e5_m_per_s": 5.87, "resistivity_times_mean_free_path_1e-16_ohm_m2": 12.0, "lowest_plasma_frequency_eV": 4.23, "highest_plasma_frequency_eV": 5.32, "resistivity_times_mean_free_path_along_best_axis_1e-16_ohm_m2": 10.7, "resistivity_times_mean_free_path_along_worst_axis_1e-16_ohm_m2": 16.3}, "structure": {"cell": {"a": 3.031, "c": 14.773}, "sites": [["Ti", "1a", 0, 0, 0], ["Rh", "1d", 0.5, 0.5, 0.5], ["Rh", "2h", 0.5, 0.5, 0.1001], ["Rh", "2h", 0.5, 0.5, 0.3004], ["Zn", "2g", 0, 0, 0.2054], ["Zn", "2g", 0, 0, 0.4013]], "relaxed_in": "r²SCAN", "starting_structure": "a calculated one from the Alexandria database"}, "ground_state": {"method": "r²SCAN", "program": "dft", "energy_above_hull_meV_per_atom": 38, "magnetic_order": "none"}, "notes_on_the_results": {"notes": ["The plasma frequency is 5.32 eV in the ab plane and 4.23 along c, with a root mean square of 4.98. On their own k-mesh, these sums have 0.37 states per eV and atom at the Fermi level.", "The resistivity times λ is 10.7 × 10⁻¹⁶ Ω m² in the ab plane and 16.3 along c, with a harmonic mean of 12.0."]}, "run_times": {"this_property": ["r²SCAN single point with band energies (10 atoms, 324 k-points, bands at 70 k-points): 16 s on 4 vCPUs (AMD EPYC).", "r²SCAN single point with band energies, 4 runs (10 atoms, 324 k-points): from 9 s (bands at 156 k-points) to 17 s (bands at 320 k-points) on 16 vCPUs (AMD EPYC), summing to 56 s.", "BoltzTraP2, band interpolation and Boltzmann transport, 3 runs (10 atoms, 13 bands): from 7 s (70 irreducible k-points) to 10 s (387 irreducible k-points) on 4 vCPUs (AMD EPYC), summing to 25 s.", "Together these used 18 vCPU-minutes."]}}